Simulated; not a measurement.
{"formula": "YScIrPd", "space_group": "F-43m", "property": "Bader charges", "method": {"name": "r²SCAN, with Bader's analysis of the density", "program": "our DFT code", "known_error": "In our tests on over 100 crystals, our DFT code's and VASP's mean charges of an element differed by 0.01 e in the median, and by about 0.3 e at most, in perchlorates, where our DFT code's match a calculation with all the electrons."}, "notes": ["A Bader charge is not an oxidation state: in a salt it's usually smaller, and in an alloy it also counts how the atoms share the space.", "Our own script averages the atoms' charges, and gives any maximum of the density on a bond between two like atoms of a non-metal or metalloid to those atoms.", "Electrons between the atoms, as in an electride, count as an atom's unless the density has a maximum there.", "The values leave out spin–orbit coupling."], "structure": {"cell": {"a": 6.71}, "sites": [["Y", "4a", 0, 0, 0], ["Sc", "4b", 0.5, 0.5, 0.5], ["Ir", "4c", 0.25, 0.25, 0.25], ["Pd", "4d", 0.75, 0.75, 0.75]], "relaxed_in": "r²SCAN", "starting_structure": "a calculated one from the Alexandria database"}, "values": {"mean_charges_e": {"Y": 1.67, "Sc": 1.61, "Ir": -2.05, "Pd": -1.22}, "mean_basin_volumes_Å3": {"Y": 13.7, "Sc": 10.9, "Ir": 28.2, "Pd": 22.7}}, "ground_state": {"method": "r²SCAN", "program": "our DFT code", "energy_above_hull_meV_per_atom": 79, "magnetic_order": "none"}, "run_times": {"this_property": ["Our DFT code, r²SCAN single point with Bader charges (4 atoms, 14×14×14 k-mesh): 14 s on 4 vCPUs (Intel Xeon)."]}}